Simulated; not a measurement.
{"formula": "Ag8InAl2", "space_group": "P-1", "property": "orbital make-up of the electronic states", "method": {"name": "r²SCAN, with Löwdin's projections of the states", "program": "our DFT code", "known_error": "In our tests on 61 crystals, our DFT code and VASP agreed within 0.05 eV on a centre and 1 point on a share nine times in ten, but another choice of orbitals often changes a share by 10 to 60% of itself, and typically moves a centre by 0.1 eV, or by 0.3 for an early metal's d and 0.7 for a metal's p."}, "notes": ["Our DFT code projects the states on free atoms' orbitals, made orthogonal by Löwdin's method, and our own script averages over energy, so counts and shares are approximate.", "A shell's centre is the mean energy of the middle 80% of its filled states, over all its element's atoms, and its marks are the means around their 10% and 90% points. Its count includes its share of the bonds, so a formally empty shell has one too.", "Energies are from the Fermi level, and states are counted down to −12 eV, or −17 for In 5s, In 5p and Al 3p. A shell may have gaps between its marks, so its centre is a mean and needn't be a level. Weight in a distant band can pull a mark far out, and the centre too.", "Densities of states are of both spins, and are converged to about 5%, except beside narrow peaks and in dips. Those at the Fermi level are averaged over about 0.1 eV, so beside a steep edge they take in its tail.", "The rest of the states lies in shells that aren't named, such as most elements' outer s, or in no orbital, as between the atoms. Most metals' empty p shells aren't projected on, so their neighbours' counts and shares take in part of that weight.", "These states are calculated without spin–orbit coupling, which would split In 5p."], "structure": {"cell": {"a": 4.863, "b": 5.911, "c": 7.618, "alpha": 108.61, "beta": 105.13, "gamma": 96.34}, "sites": [["Ag", "2i", 0.1885, 0.9407, 0.374], ["Ag", "2i", 0.1983, 0.4511, 0.3564], ["Ag", "2i", 0.2766, 0.6264, 0.0166], ["Ag", "2i", 0.3632, 0.8624, 0.7439], ["In", "1a", 0, 0, 0], ["Al", "2i", 0.3101, 0.3461, 0.6817]], "relaxed_in": "r²SCAN", "starting_structure": "a calculated one from the Alexandria database"}, "values": {"filled_shells": {"Ag 4d": {"electrons_per_atom": 9.8, "centre_eV": -5.3, "lower_mark_eV": -6.5, "upper_mark_eV": -4.1}, "In 5s": {"electrons_per_atom": 1.4, "centre_eV": -5.83, "lower_mark_eV": -8.2, "upper_mark_eV": -1.3}, "In 5p": {"electrons_per_atom": 2.5, "centre_eV": -3.17, "lower_mark_eV": -6.5, "upper_mark_eV": -0.5}, "Al 3p": {"electrons_per_atom": 2.7, "centre_eV": -3.33, "lower_mark_eV": -6.6, "upper_mark_eV": -0.6}}, "states_at_the_fermi_level_per_eV_per_atom": 0.25, "mean_states_per_eV_per_atom_in_ranges_from_the_fermi_level": {"−1.5 to 0 eV": 0.28, "−0.3 to 0 eV": 0.24, "0 to 0.3 eV": 0.24, "0 to 1.5 eV": 0.25}, "shares_at_the_fermi_level_percent": {"Al 3p": 36, "In 5p": 16, "Ag 4d": 13, "In 5s": 3, "the rest": 32}, "states_at_the_fermi_level_per_eV_per_atom_of_its_element": {"Ag 4d": 0.044, "In 5s": 0.069, "In 5p": 0.44, "Al 3p": 0.49}}, "ground_state": {"method": "r²SCAN", "program": "our DFT code", "energy_above_hull_meV_per_atom": 56, "magnetic_order": "none"}, "notes_on_the_results": {"notes": ["Within 1.5 eV of the Fermi level the density of states, per eV and atom and averaged over about 0.1 eV, is highest (0.32) at −1.15 eV. Within 1.5 eV of the Fermi level it is lowest (0.22) at +0.90 eV."]}, "run_times": {"this_property": ["Our DFT code, r²SCAN single point with density of states (11 atoms, 280 k-points, 1,680-point k-mesh for the density of states): 71 s on 16 vCPUs (AMD EPYC)."]}}